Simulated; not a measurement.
{"formula": "Ti2Fe2RhIrAl2", "space_group": "P-4m2", "property": "electric field gradients and quadrupole couplings", "method": {"name": "r²SCAN", "program": "dft", "known_error": "These runs use's own PAW data, which differ from the ground state's."}, "notes": ["The gradients are for atoms at rest. Vzz is the tensor's principal value of largest size. A coupling is the size of eQVzz/h, for the isotope's tabulated quadrupole moment Q (Stone, IAEA, INDC(NDS)-0833, 2021). A site's number counts its element's sites in the structure's order.", "Spin–orbit coupling is left out, which can move the gradients at and beside Ir. In our tests it moved some heavy elements' by next to nothing, and Bi's in Bi₂Se₃ by over half.", "The remaining notes are on the crystal's structure and ground state.", "In an intermetallic compound, boride, carbide or silicide of a transition metal, the gap in r²SCAN can be too wide as well as too narrow."], "caution": "Some of these results are doubtful; see the notes after them.", "structure": {"cell": {"a": 4.197, "c": 5.935}, "sites": [["Ti", "2g", 0, 0.5, 0.249], ["Fe", "1a", 0, 0, 0], ["Fe", "1c", 0.5, 0.5, 0.5], ["Rh", "1b", 0.5, 0.5, 0], ["Ir", "1d", 0, 0, 0.5], ["Al", "2g", 0, 0.5, 0.7508]], "relaxed_in": "r²SCAN", "starting_structure": "a calculated one from the Open Quantum Materials Database"}, "values": {"sites": {"Ti": {"Vzz_1e21_V_per_m2": 0.82, "asymmetry": 0.96, "isotope": "49Ti", "quadrupole_coupling_size_MHz": 4.91, "highest_NQR_line_MHz": 0.948}, "Fe1": {"Vzz_1e21_V_per_m2": 0.33, "asymmetry": 0.0}, "Fe2": {"Vzz_1e21_V_per_m2": -0.35, "asymmetry": 0.0}, "Rh": {"Vzz_1e21_V_per_m2": 0.38, "asymmetry": 0.0}, "Ir": {"Vzz_1e21_V_per_m2": -0.8, "asymmetry": 0.0, "Vzz_axis": "along c", "isotope": "191Ir", "quadrupole_coupling_size_MHz": 15.9, "highest_NQR_line_MHz": 7.93}, "Al": {"Vzz_1e21_V_per_m2": 0.139, "asymmetry": 0.88, "isotope": "27Al", "quadrupole_coupling_size_MHz": 0.492, "highest_NQR_line_MHz": 0.133}}}, "ground_state": {"method": "r²SCAN", "program": "dft", "energy_above_hull_meV_per_atom": 0, "magnetic_order": "none"}, "notes_on_the_results": {"notes": ["By Löwdin's projections in the DFT code, Ir's d orbitals hold 8.04 electrons, and dxy + dx²−y² − (dxz + dyz)/2 − dz² is −0.01, with z along the axis of Vzz. These counts move charge from anions to cations, so they compare only between sites with like neighbours, and to about 0.03 electron. A positive imbalance makes Vzz more positive, but uneven p orbitals, which aren't counted, often outweigh it.", "The gradient at Ir is less sure than the known error says.", "Where the asymmetry is near 1, Vzz's sign and axis say little."]}, "run_times": {"this_property": ["r²SCAN single point with electric field gradients (8 atoms, 392 k-points): 26 s on 4 vCPUs (Intel Xeon).", "r²SCAN single point (8 atoms, 392 k-points): 16 s on 4 vCPUs (AMD EPYC).", "Together these used 2.8 vCPU-minutes."]}}